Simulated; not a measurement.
{"formula": "ZrCoRuAl", "space_group": "F-43m", "property": "relaxed structure and formation energy", "method": {"name": "r²SCAN", "program": "dft", "known_error": "On alloys and other crystals with few anions or none in our tests, it missed measured formation enthalpies by 0.05 eV per atom and volumes by 1.5% on average. Its competing phases and elements may have used any of our builds. Put on one zero, their energies agreed within 0.13 meV per atom in nine of ten, but about one magnetic run in fifty ended in another state."}, "notes": ["A learned potential took the relaxation's first steps, and DFT finished it. No distortion of lower symmetry was looked for, except any that an order of spins or orbitals brings, so the crystal may be unstable against one.", "The hull is built from a list of measured and predicted phases of these elements, in the same method. Most of those were relaxed by a learned potential and then loosely by DFT, which in a few left the potential's cell as it was.", "In our tests the cohesive energies of 22 transition metals missed by 0.4 eV per atom on average, and a compound carries its elements' errors in proportion.", "Our list of phases has no other structure of this formula, so none was compared.", "r²SCAN puts the magnetic metals Cr, Fe and Co too low in energy beside many of their compounds, so one that has been made can seem unstable, most of all where that element is among its competing phases. In our tests, the formation energies of CoSb, Co₂P, Zr₂Co, HfCo₂, FeGe, FeSi and Cr₃Si lay about 0.1 to 0.2 eV per atom above measured ones, but those of Pt's alloys with Cr or Fe (CrPt₃, FePt, FePt₃ and Fe₃Pt) lay about as far below.", "Its gap is called direct or indirect in the zone of the magnetic cell, which is twice as large as the crystal's primitive cell and folds its bands.", "r²SCAN can choose the wrong magnetic order, or give one to a crystal that really has none."], "caution": "Some of these results are doubtful; see the notes after them.", "values": {"formation_energy_eV_per_atom": -0.617, "energy_above_hull_meV_per_atom": 22, "cohesive_energy_eV_per_atom": 5.69, "band_gap_eV": 0.07, "gap_is_direct": false, "least_direct_gap_eV": 0.1, "density_g_per_cm3": 7.95, "volume_Å3_per_atom": 14.52, "magnetic_order": "antiferromagnetic", "kind_of_order_is_decided_in_this_method": false, "net_moment_μB_per_formula_unit": 0.0, "dimensions_of_bonding": 3, "is_polar": false, "nearest_neighbours_Å": {"Co–Al": 2.66, "Ru–Al": 2.66, "Zr–Co": 2.66}, "neighbours": {"Zr": "4 Co at 2.66 Å, 4 Ru at 2.66 Å and 6 Al at 3.07 Å", "Co": "4 Zr at 2.66 Å, 4 Al at 2.66 Å and 6 Ru at 3.07 Å", "Ru": "4 Al at 2.66 Å, 4 Zr at 2.66 Å and 6 Co at 3.07 Å", "Al": "4 Co at 2.66 Å, 4 Ru at 2.66 Å and 6 Zr at 3.07 Å"}, "lowest_mixture_of_other_formulas": [{"formula": "Zr3Ru4Al", "space_group": "R-3m", "share_of_atoms": 0.5, "formation_energy_eV_per_atom": -0.751, "structure_is_by_analogy": true}, {"formula": "CoAl", "space_group": "Pm-3m", "share_of_atoms": 0.25, "formation_energy_eV_per_atom": -0.537, "structure_is_from": "the Materials Project"}, {"formula": "Co2ZrAl", "space_group": "Fm-3m", "share_of_atoms": 0.25, "formation_energy_eV_per_atom": -0.513, "structure_is_from": "the Materials Project"}], "energy_above_that_mixture_meV_per_atom": 22}, "structure": {"cell": {"a": 6.148}, "sites": [["Zr", "4a", 0, 0, 0], ["Co", "4c", 0.25, 0.25, 0.25], ["Ru", "4d", 0.75, 0.75, 0.75], ["Al", "4b", 0.5, 0.5, 0.5]], "relaxed_in": "r²SCAN", "before_relaxation": {"source": "a calculated one from the Open Quantum Materials Database", "space_group": "F-43m", "cell": {"a": 6.187}, "sites": [["Zr", "4a", 0, 0, 0], ["Co", "4c", 0.25, 0.25, 0.25], ["Ru", "4d", 0.75, 0.75, 0.75], ["Al", "4b", 0.5, 0.5, 0.5]]}}, "notes_on_the_results": {"notes": ["The formation energy is relative to ω-Zr (lower in r²SCAN than its usual form), ferromagnetic fcc Co (lower in r²SCAN than its usual form), hcp Ru and fcc Al.", "The magnetic order is undecided, since the lowest states are too close to rank with confidence. Only some starts reach its moments, and DFT often gives such a metal moments that the real one lacks, so this one's may not be real.", "Calculated moments can open a gap as narrow as this crystal's in one that is really a metal, as r²SCAN's do in TaSe₂, though a real gap may also be wider."]}, "run_times": {"relaxation_and_ground_state": ["The learned potential PET-OMat, first guess at the structure, which DFT may not use (4 atoms): 8 s on 4 vCPUs (Intel Xeon).", "r²SCAN single point, 8 runs: from 4 s (4 atoms, 8×8×8 k-mesh, light settings) to 15 s (8 atoms, 256 k-points, spin-polarised, light settings) on 4 vCPUs (AMD EPYC), summing to 68 s.", "r²SCAN single point (8 atoms, 2,048 k-points, spin-polarised): 20 s on 16 vCPUs (AMD EPYC).", "r²SCAN relaxation, 6 runs (4 atoms): from 11 s (15×15×15 k-mesh, 3 steps) to 16 s (16×16×16 k-mesh, 4 steps) on 4 vCPUs (AMD EPYC), summing to 78 s.", "r²SCAN single point with band energies, 3 runs (8 atoms, 2,048 k-points, spin-polarised): from 24 s (bands at 8 k-points) to 31 s (bands at 213 k-points) on 16 vCPUs (AMD EPYC), summing to 83 s.", "Together these used 38 vCPU-minutes."]}}